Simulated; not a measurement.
{"subject": "A step of wet etching: the Si–N bond of Si(OH)₃–N(SiH₃)₂, attacked in water by OH⁻, with 3 further water molecules", "context": "The cluster is a free molecule that stands for one site of silicon nitride, with no lattice to hold it. The etchant is met in TMAH, KOH and ammonia baths. Clusters and etchants are crossed systematically, so this needn't be a workable etch, and one step's rate isn't a film's etch rate.", "cluster_smiles": "O[Si:1](O)(O)[N:2]([SiH3])[SiH3]", "etchant_smiles": "[OH-:3]", "numbered_atoms": "1 is the centre, 2 leaves it, and 3 or an atom like it attacks. Protons on N, O, S and halogens are free to move, so the names are of the starting forms.", "total_charge": -1, "method": {"search": "A learned potential (OrbMol-v2), with a correction for the solvent that we fitted to DFT, searched at random for the complexes, intermediates and saddles, with protons passing directly or by way of the other molecules. It kept only paths on which the named etchant breaks the named bond, though a water may bind the centre too, and which leave the cluster's other bonds whole. So an attack by another of the molecules, on another bond or on a capping group may be faster. Most of that search ran on a quicker network that we taught to copy the potential, which then refined the lowest. All structures are closed shells, so no path by way of radicals, or of the solid's own electrons and holes, was searched.", "structures_and_vibrations": "B3LYP-D4 in PySCF, in a C-PCM continuum of water with SMD's radii (but at least 2 Å for metals), then converged the lowest candidates, followed each saddle downhill to both its ends by relaxations in short steps, and gave the vibrations, by differences of its forces. Its basis is def2-SVP on H to F, and def2-TZVP on heavier atoms without the main groups' f functions, with diffuse functions on N, chalcogens and halogens. Every structure, vibration and energy here is from DFT or beyond. ", "energies": "Final energies are single points by PySCF, in the def2-TZVPD basis with density fitting, in SMD's continuum of water at 25 °C, with SMD18's radii for Br and I and at least 2 Å for each metal. Elements past Kr have def2's scalar-relativistic core potentials, and there is no other relativity, no spin–orbit coupling and no counterpoise correction. The second continuum is C-PCM, with 1.2 times the van der Waals radii (1.32 Å for H, and at least 2.4 Å for metals) and no surface tensions. The values in a vacuum are on the same structures. There most ions with two or more negative charges don't bind their last electrons, which only the basis holds in. CCSD(T) is a composite estimate of its basis limit in a vacuum, with ωB97M-V's solvation energy added: Hartree–Fock in quadruple zeta, MP2's correlation extrapolated from triple and quadruple zeta (both by PySCF), and Psi4's DLPNO-CCSD(T) less its local MP2 in triple zeta, with its normal cut-offs, but for a tight one on pairs and looser ones on triples. The bases are jun-cc-pV(n+d)Z for H, B to F and Al to Cl, cc-pwCVnZ for the d block, and aug-cc-pwCVnZ less its highest diffuse shell for the heavier p block, with core potentials from Cu on. The d block's outer cores and the heavier p block's d shells are correlated, and other cores are frozen. On 14 small reactions of ours, the local approximation was 0.014 eV (0.6% of their mean size) from canonical CCSD(T) on average, and at most 0.04 eV (3%), and bound every complex a little too weakly.", "charges_and_bond_orders": "Charges, Wiberg's bond orders (both in intrinsic atomic orbitals) and frontier levels are ωB97M-V's in SMD. Atoms are numbered by their lines in that point's own structure, and angles are in degrees.", "free_energies": "A free energy adds to each method's energy the zero-point and thermal terms of a rigid rotor and harmonic oscillator, with Grimme's free-rotor entropy for soft modes, at 1 mol/L. Each state is the lowest arrangement that was found for it, with no symmetry number or entropy of conformers, so values are for one bond. Changes of conformer and of hydrogen bonds, the moves of protons away from an intermediate's centre or within the reactants' and products' complexes, and a metal's uptake of water are all taken to be fast.", "barriers_and_rates": "The barrier is the largest rise in free energy along the path, from the separate reactants, their complex, or any intermediate that is reached before that rise's top. B3LYP-D4, with estimated thermal terms, judges which minima off the path are so reached. But where such a minimum seemed deep enough to raise the barrier, and its way in lay within about 30 kJ/mol of that top, ωB97M-V at 25 °C settles it for all methods. Every method's barrier is along the path that is lowest by ωB97M-V, which needn't be its own lowest. Rates are Eyring's, with no tunnelling or recrossing. The continuum is that of pure water at 25 °C at every temperature, which is a rough stand-in for a hot or concentrated bath, and its own entropy is counted in the energy. Bringing molecules together costs a gas's entropy here, so a barrier from the separate reactants probably grows too fast with temperature, by roughly 15 kJ/mol in 100 K, and these rates give no reliable activation energy."}, "known_errors": "These calculations missed their check against measurements, in every method. On 31 measured rates of molecules in water, ωB97M-V's barriers are 13 kJ/mol (17%) off on average, which is over a hundredfold in rate. It orders 49 of 53 clearly different pairs of molecules' rates rightly, but its differences are about as far off as the measured ones are large. Against 19 etch rates of Si, Ge and their compounds, each taken as one site's barrier, it's 27 kJ/mol (30%) off, and orders only 16 of 21 clear pairs rightly, so it doesn't predict selectivities. Its 22 activation energies are 30 kJ/mol (51%) too low on average. No molecule tested an oxidation, fluoride's attack on Si, or any bond of Si or Ge but Si–O, and nothing tested HfO₂, ZrO₂, a low-k film or any III–V compound but AlN. For Si–N bonds, ωB97M-V's barriers are 38 kJ/mol (40%) too low on average against six etch rates of silicon nitride, and they wrongly make it faster than silica in dilute HF. Water's own path also runs in such a bath, so a barrier above water's doesn't mean that this etchant slows the step. In our own tests, three new searches in place of the one, with an earlier and less thorough way of following them up, moved 102 barriers by 4 kJ/mol (6%) on average, 13 of them by over 10, and by at most 26. Converging and vibrating the structures again in a triple-zeta basis on every atom moved 21 smaller cases' barriers by 1.2 kJ/mol (1.4%) on average, and by at most 4. The forces leave out the grid's response. Adding it, on a finer grid, moved 34 structures' free energies by 0.3 kJ/mol on average (0.4% of a typical barrier), and by at most 3.", "separate_reactants": {"about": "The zero of every level is the cluster alone at 1 mol/L, and the etchant together with its waters at 1 mol/L, each in the continuum.", "cluster": {"centre": "Si2", "centre's_charge": 1.9, "centre's_neighbours": [{"atoms": "Si2–N5", "group": "N(Si)(Si), which leaves", "length_ang": 1.715, "bond_order": 0.74, "charge": -1.35, "hydrogen_bonds_accepted": 0}, {"atoms": "Si2–O1", "group": "OH", "length_ang": 1.641, "bond_order": 0.75, "charge": -0.9, "hydrogen_bonds_accepted": 0, "angle_from_the_leaving_atom": 103}, {"atoms": "Si2–O3", "group": "OH", "length_ang": 1.64, "bond_order": 0.75, "charge": -0.91, "hydrogen_bonds_accepted": 0, "angle_from_the_leaving_atom": 114}, {"atoms": "Si2–O4", "group": "OH", "length_ang": 1.64, "bond_order": 0.75, "charge": -0.91, "hydrogen_bonds_accepted": 0, "angle_from_the_leaving_atom": 114}], "highest_filled_eV": -9.952, "lowest_empty_eV": 0.668}, "etchant_with_its_waters": {"molecules": "OH⁻ + 3 H₂O", "highest_filled_eV": -9.85}}, "mechanism": "associative: the centre takes a new group, and the bond breaks afterwards", "lowest_path_found": [{"point": "the reactants' complex", "molecules": "Si₃H₈NO₃⁻ + 4 H₂O", "free_energy_at_25_C_kJ_per_mol": {"ωB97M-V": -18.4, "PBE0-D3(BJ)": -21.7, "r²SCAN-D4": -24.9, "LC-ωPBE-D3(BJ)": -13.9, "CCSD(T)": -16.8, "ωB97M-V in C-PCM": -22.5}, "energy_without_thermal_terms_by_ωB97M-V_kJ_per_mol": -93.5, "centre": "Si2", "centre's_charge": 1.83, "centre's_neighbours": [{"atoms": "Si2–N5", "group": "N(Si)(Si), which leaves", "length_ang": 1.755, "bond_order": 0.65, "charge": -1.36, "hydrogen_bonds_accepted": 0}, {"atoms": "Si2–O1", "group": "OH", "length_ang": 1.655, "bond_order": 0.72, "charge": -0.94, "hydrogen_bonds_accepted": 0, "angle_from_the_leaving_atom": 109}, {"atoms": "Si2–O3", "group": "OH", "length_ang": 1.655, "bond_order": 0.72, "charge": -0.94, "hydrogen_bonds_accepted": 0, "angle_from_the_leaving_atom": 109}, {"atoms": "Si2–O4", "group": "O", "length_ang": 1.594, "bond_order": 0.92, "charge": -1.07, "hydrogen_bonds_accepted": 2, "angle_from_the_leaving_atom": 108}]}, {"point": "saddle 1", "what": "Between the two ends of its descents, Si2–O9 forms and H13 moves from O9 to O3.", "unstable_mode_per_cm": "176i", "that_mode_mostly_changes": ["Si2–O9"], "free_energy_at_25_C_kJ_per_mol": {"ωB97M-V": 43.8, "PBE0-D3(BJ)": 50.8, "r²SCAN-D4": 41.6, "LC-ωPBE-D3(BJ)": 51.5, "CCSD(T)": 50.5, "ωB97M-V in C-PCM": 43.4}, "energy_without_thermal_terms_by_ωB97M-V_kJ_per_mol": -36.6, "centre": "Si2", "centre's_charge": 1.85, "centre's_neighbours": [{"atoms": "Si2–N5", "group": "N(Si)(Si), which leaves", "length_ang": 1.736, "bond_order": 0.7, "charge": -1.34, "hydrogen_bonds_accepted": 0}, {"atoms": "Si2–O1", "group": "OH", "length_ang": 1.683, "bond_order": 0.66, "charge": -0.93, "hydrogen_bonds_accepted": 0, "angle_from_the_leaving_atom": 102}, {"atoms": "Si2–O3", "group": "OH", "length_ang": 1.655, "bond_order": 0.74, "charge": -0.91, "hydrogen_bonds_accepted": 0, "angle_from_the_leaving_atom": 116}, {"atoms": "Si2–O4", "group": "OH", "length_ang": 1.651, "bond_order": 0.73, "charge": -0.9, "hydrogen_bonds_accepted": 0, "angle_from_the_leaving_atom": 117}, {"atoms": "Si2–O9", "group": "OH", "length_ang": 2.421, "bond_order": 0.18, "charge": -0.9, "hydrogen_bonds_accepted": 2, "angle_from_the_leaving_atom": 85}]}, {"point": "intermediate 1", "what": "an adduct", "molecules": "Si₃H₁₀NO₄⁻ + 3 H₂O", "free_energy_at_25_C_kJ_per_mol": {"ωB97M-V": 13.6, "PBE0-D3(BJ)": 21.7, "r²SCAN-D4": 14.8, "LC-ωPBE-D3(BJ)": 22.2, "CCSD(T)": 16.2, "ωB97M-V in C-PCM": 8.9}, "energy_without_thermal_terms_by_ωB97M-V_kJ_per_mol": -79.1, "centre": "Si2", "centre's_charge": 1.82, "centre's_neighbours": [{"atoms": "Si2–N5", "group": "N(Si)(Si), which leaves", "length_ang": 1.773, "bond_order": 0.67, "charge": -1.33, "hydrogen_bonds_accepted": 0}, {"atoms": "Si2–O1", "group": "OH", "length_ang": 1.709, "bond_order": 0.65, "charge": -0.89, "hydrogen_bonds_accepted": 1, "angle_from_the_leaving_atom": 118}, {"atoms": "Si2–O3", "group": "OH", "length_ang": 1.79, "bond_order": 0.52, "charge": -0.88, "hydrogen_bonds_accepted": 1, "angle_from_the_leaving_atom": 92}, {"atoms": "Si2–O4", "group": "OH", "length_ang": 1.763, "bond_order": 0.56, "charge": -0.94, "hydrogen_bonds_accepted": 0, "angle_from_the_leaving_atom": 94}, {"atoms": "Si2–O9", "group": "OH", "length_ang": 1.706, "bond_order": 0.66, "charge": -0.89, "hydrogen_bonds_accepted": 1, "angle_from_the_leaving_atom": 118}]}, {"point": "saddle 2", "what": "Between the two ends of its descents, Si2–N5 breaks and H12 moves from O1 to N5.", "unstable_mode_per_cm": "209i", "that_mode_mostly_changes": ["Si2–N5"], "free_energy_at_25_C_kJ_per_mol": {"ωB97M-V": 50.2, "PBE0-D3(BJ)": 53.8, "r²SCAN-D4": 46.2, "LC-ωPBE-D3(BJ)": 64.6, "CCSD(T)": 53.0, "ωB97M-V in C-PCM": 40.1}, "energy_without_thermal_terms_by_ωB97M-V_kJ_per_mol": -28.4, "centre": "Si2", "centre's_charge": 1.88, "centre's_neighbours": [{"atoms": "Si2–N5", "group": "N(Si)(Si), which leaves", "length_ang": 2.429, "bond_order": 0.23, "charge": -1.37, "hydrogen_bonds_accepted": 0}, {"atoms": "Si2–O1", "group": "OH", "length_ang": 1.666, "bond_order": 0.7, "charge": -0.88, "hydrogen_bonds_accepted": 1, "angle_from_the_leaving_atom": 77}, {"atoms": "Si2–O3", "group": "OH", "length_ang": 1.657, "bond_order": 0.73, "charge": -0.91, "hydrogen_bonds_accepted": 0, "angle_from_the_leaving_atom": 83}, {"atoms": "Si2–O4", "group": "OH", "length_ang": 1.698, "bond_order": 0.64, "charge": -0.9, "hydrogen_bonds_accepted": 1, "angle_from_the_leaving_atom": 169}, {"atoms": "Si2–O8", "group": "OH", "length_ang": 1.643, "bond_order": 0.73, "charge": -0.93, "hydrogen_bonds_accepted": 0, "angle_from_the_leaving_atom": 85}], "other_changing_bonds": [{"atoms": "N5–H12", "length_ang": 1.978, "bond_order": 0.05}]}, {"point": "the products' complex", "molecules": "SiH₃O₄⁻ + Si₂H₇N + 3 H₂O", "free_energy_at_25_C_kJ_per_mol": {"ωB97M-V": -35.6, "PBE0-D3(BJ)": -35.5, "r²SCAN-D4": -42.3, "LC-ωPBE-D3(BJ)": -28.8, "CCSD(T)": -35.0, "ωB97M-V in C-PCM": -35.8}, "energy_without_thermal_terms_by_ωB97M-V_kJ_per_mol": -106.9, "centre": "Si2", "centre's_charge": 1.88, "centre's_neighbours": [{"atoms": "Si2–N5", "group": "NH(Si)(Si), which leaves", "length_ang": 3.53, "bond_order": 0, "charge": -1.19, "hydrogen_bonds_accepted": 1}, {"atoms": "Si2–O1", "group": "OH", "length_ang": 1.66, "bond_order": 0.7, "charge": -0.93, "hydrogen_bonds_accepted": 0}, {"atoms": "Si2–O3", "group": "OH", "length_ang": 1.649, "bond_order": 0.73, "charge": -0.95, "hydrogen_bonds_accepted": 0}, {"atoms": "Si2–O4", "group": "OH", "length_ang": 1.668, "bond_order": 0.69, "charge": -0.94, "hydrogen_bonds_accepted": 0}, {"atoms": "Si2–O10", "group": "O", "length_ang": 1.592, "bond_order": 0.93, "charge": -1.07, "hydrogen_bonds_accepted": 3}]}], "barrier": {"at_25_C_kJ_per_mol": {"ωB97M-V": 68.6, "PBE0-D3(BJ)": 75.4, "r²SCAN-D4": 71.1, "LC-ωPBE-D3(BJ)": 78.5, "CCSD(T)": 69.8, "ωB97M-V in C-PCM": 65.9}, "range_over_the_methods_kJ_per_mol": 12.6, "that_range_as_percent_of_ωB97M-V's_barrier": 18, "by_ωB97M-V_it_runs": "from the reactants' complex to saddle 2", "its_parts_by_ωB97M-V_kJ_per_mol": {"energy_in_a_vacuum": 25.5, "the_continuum": 39.6, "zero_point_energy": 0.9, "thermal_enthalpy": -2.8, "minus_T_times_entropy": 5.4}, "the_same_rise_by_the_structures'_B3LYP-D4_kJ_per_mol": 89.1}, "rates": [{"celsius": 25, "barrier_by_ωB97M-V_kJ_per_mol": 68.6, "log10_of_the_rate_per_second_with_1_mol_per_L_of_etchant": {"ωB97M-V": 0.8, "PBE0-D3(BJ)": -0.4, "r²SCAN-D4": 0.3, "LC-ωPBE-D3(BJ)": -1.0, "CCSD(T)": 0.6, "ωB97M-V in C-PCM": 1.2}, "log10_of_the_dilute_rate_constant_from_the_separate_reactants_by_ωB97M-V_L_per_mol_s": 4.0}, {"celsius": 80, "barrier_by_ωB97M-V_kJ_per_mol": 69.3, "log10_of_the_rate_per_second_with_1_mol_per_L_of_etchant": {"ωB97M-V": 2.6, "PBE0-D3(BJ)": 1.6, "r²SCAN-D4": 2.2, "LC-ωPBE-D3(BJ)": 1.1, "CCSD(T)": 2.4, "ωB97M-V in C-PCM": 2.9}}], "another_path": {"mechanism": "associative: the centre takes a new group, and the bond breaks afterwards", "points": ["the reactants' complex", "saddle 1", "intermediate 1", {"point": "saddle 3", "what": "Between the two ends of its descents, H24 moves from O10 to N5.", "unstable_mode_per_cm": "696i", "that_mode_mostly_changes": ["O10–H24", "N5–H24"], "free_energy_at_25_C_kJ_per_mol": {"ωB97M-V": 60.0, "PBE0-D3(BJ)": 63.9, "r²SCAN-D4": 53.8, "LC-ωPBE-D3(BJ)": 63.0, "CCSD(T)": 66.1, "ωB97M-V in C-PCM": 61.1}, "energy_without_thermal_terms_by_ωB97M-V_kJ_per_mol": -14.8, "note": "By ωB97M-V, with the thermal terms, it lies under a neighbouring minimum, and so is no barrier from that side.", "centre": "Si2", "centre's_charge": 1.83, "centre's_neighbours": [{"atoms": "Si2–N5", "group": "NH(Si)(Si), which leaves", "length_ang": 1.98, "bond_order": 0.43, "charge": -1.18, "hydrogen_bonds_accepted": 0}, {"atoms": "Si2–O1", "group": "OH", "length_ang": 1.681, "bond_order": 0.68, "charge": -0.91, "hydrogen_bonds_accepted": 0, "angle_from_the_leaving_atom": 86}, {"atoms": "Si2–O3", "group": "OH", "length_ang": 1.693, "bond_order": 0.65, "charge": -0.88, "hydrogen_bonds_accepted": 1, "angle_from_the_leaving_atom": 86}, {"atoms": "Si2–O4", "group": "OH", "length_ang": 1.751, "bond_order": 0.61, "charge": -0.95, "hydrogen_bonds_accepted": 0, "angle_from_the_leaving_atom": 177}, {"atoms": "Si2–O11", "group": "OH", "length_ang": 1.679, "bond_order": 0.69, "charge": -0.92, "hydrogen_bonds_accepted": 0, "angle_from_the_leaving_atom": 87}], "other_changing_bonds": [{"atoms": "N5–H24", "length_ang": 1.202, "bond_order": 0.52}, {"atoms": "O10–H24", "length_ang": 1.348, "bond_order": 0.32}]}, {"point": "intermediate 2", "what": "an adduct", "molecules": "Si₃H₁₁NO₄ + OH⁻ + 2 H₂O", "free_energy_at_25_C_kJ_per_mol": {"ωB97M-V": 61.5, "PBE0-D3(BJ)": 68.4, "r²SCAN-D4": 59.7, "LC-ωPBE-D3(BJ)": 65.9, "CCSD(T)": 67.6, "ωB97M-V in C-PCM": 63.9}, "energy_without_thermal_terms_by_ωB97M-V_kJ_per_mol": -17.6, "centre": "Si2", "centre's_charge": 1.84, "centre's_neighbours": [{"atoms": "Si2–N5", "group": "NH(Si)(Si), which leaves", "length_ang": 2.028, "bond_order": 0.39, "charge": -1.13, "hydrogen_bonds_accepted": 0}, {"atoms": "Si2–O1", "group": "OH", "length_ang": 1.676, "bond_order": 0.69, "charge": -0.91, "hydrogen_bonds_accepted": 0, "angle_from_the_leaving_atom": 85}, {"atoms": "Si2–O3", "group": "OH", "length_ang": 1.687, "bond_order": 0.66, "charge": -0.88, "hydrogen_bonds_accepted": 1, "angle_from_the_leaving_atom": 85}, {"atoms": "Si2–O4", "group": "OH", "length_ang": 1.735, "bond_order": 0.63, "charge": -0.95, "hydrogen_bonds_accepted": 0, "angle_from_the_leaving_atom": 176}, {"atoms": "Si2–O11", "group": "OH", "length_ang": 1.674, "bond_order": 0.7, "charge": -0.92, "hydrogen_bonds_accepted": 0, "angle_from_the_leaving_atom": 86}]}, {"point": "saddle 4", "what": "Between the two ends of its descents, Si2–N5 breaks.", "unstable_mode_per_cm": "199i", "that_mode_mostly_changes": ["Si2–N5"], "free_energy_at_25_C_kJ_per_mol": {"ωB97M-V": 60.6, "PBE0-D3(BJ)": 69.9, "r²SCAN-D4": 59.8, "LC-ωPBE-D3(BJ)": 69.7, "CCSD(T)": 68.3, "ωB97M-V in C-PCM": 62.8}, "energy_without_thermal_terms_by_ωB97M-V_kJ_per_mol": -10.4, "note": "By ωB97M-V, with the thermal terms, it lies under a neighbouring minimum, and so is no barrier from that side.", "centre": "Si2", "centre's_charge": 1.89, "centre's_neighbours": [{"atoms": "Si2–N5", "group": "NH(Si)(Si), which leaves", "length_ang": 2.398, "bond_order": 0.2, "charge": -1.16, "hydrogen_bonds_accepted": 0}, {"atoms": "Si2–O1", "group": "OH", "length_ang": 1.654, "bond_order": 0.72, "charge": -0.9, "hydrogen_bonds_accepted": 0, "angle_from_the_leaving_atom": 79}, {"atoms": "Si2–O3", "group": "OH", "length_ang": 1.663, "bond_order": 0.69, "charge": -0.88, "hydrogen_bonds_accepted": 1, "angle_from_the_leaving_atom": 80}, {"atoms": "Si2–O4", "group": "OH", "length_ang": 1.69, "bond_order": 0.69, "charge": -0.93, "hydrogen_bonds_accepted": 0, "angle_from_the_leaving_atom": 176}, {"atoms": "Si2–O11", "group": "OH", "length_ang": 1.653, "bond_order": 0.73, "charge": -0.91, "hydrogen_bonds_accepted": 0, "angle_from_the_leaving_atom": 80}], "other_imaginary_modes_counted_as_real_per_cm": ["20i"]}, "the products' complex"], "barrier_at_25_C_kJ_per_mol": {"ωB97M-V": 79.9, "PBE0-D3(BJ)": 91.6, "r²SCAN-D4": 84.7, "LC-ωPBE-D3(BJ)": 83.6, "CCSD(T)": 85.0, "ωB97M-V in C-PCM": 86.4}}, "net_reaction": {"about": "That bond's reaction with the neutral reagent, between separate molecules in the continuum with no explicit water, each at 1 mol/L but for water, which is pure. Against eight measured equilibria, ωB97M-V's net reactions are 28 kJ/mol (109%) too favourable for the four in which HF replaces a borate's OH, and 6 (47%) off on average for the rest.", "smiles": "O + O[Si](O)(O)N([SiH3])[SiH3] >> O[Si](O)(O)O + [SiH3]N[SiH3]", "free_energy_at_25_C_kJ_per_mol": {"ωB97M-V": -39.7, "PBE0-D3(BJ)": -37.3, "r²SCAN-D4": -43.1, "LC-ωPBE-D3(BJ)": -34.2, "CCSD(T)": -39.4, "ωB97M-V in C-PCM": -42.1}, "energy_without_thermal_terms_by_ωB97M-V_kJ_per_mol": -20.1}, "starts_in_the_search": 8802, "series": ["Si–N(SiH₃)₂, with NH₂ or OH on the centre, in which what changes is the number of OH groups on the centre", "Si(OH)₃ bound to N, in which what changes is the group that leaves", "Si(OH)₃ bound to SiH₃ through a bridge, in which what changes is the bridge", "Si(OH)₃–N(SiH₃)₂ with each etchant"], "structures_ang": {"the separate cluster": ["O 1.370 1.654 0.759", "Si 0.498 1.068 -0.501", "O 1.405 0.837 -1.848", "O -0.605 2.141 -1.068", "N -0.192 -0.372 0.126", "Si 0.093 -0.876 1.779", "Si -1.209 -1.384 -0.876", "H 1.863 2.482 0.658", "H 2.133 0.199 -1.802", "H -1.312 2.427 -0.471", "H 1.529 -1.132 2.041", "H -0.408 0.120 2.756", "H -0.659 -2.144 1.958", "H -0.630 -2.744 -1.007", "H -2.565 -1.513 -0.288", "H -1.310 -0.761 -2.216"], "the reactants' complex": ["O 0.579 1.906 1.482", "Si -0.031 1.079 0.184", "O -1.116 2.178 -0.413", "O 1.061 0.582 -0.866", "N -0.897 -0.336 0.758", "Si -0.444 -1.883 0.115", "Si -2.171 -0.232 1.928", "O -2.159 1.261 -2.799", "O 0.289 0.188 -3.320", "O 2.685 0.497 2.577", "O 3.320 -0.318 0.057", "H 1.307 1.439 1.957", "H -1.566 1.895 -1.245", "H 2.987 0.120 1.709", "H -1.327 -2.893 0.763", "H 0.959 -2.257 0.420", "H -0.646 -1.989 -1.352", "H -1.858 -1.015 3.155", "H -2.373 1.184 2.317", "H -3.455 -0.761 1.394", "H -2.795 0.545 -2.653", "H 0.243 -0.771 -3.448", "H 0.620 0.311 -2.367", "H -1.319 0.809 -3.076", "H 2.374 -0.266 3.088", "H 2.440 0.007 -0.336", "H 3.293 -1.282 -0.029"], "saddle 1": ["O -0.790 1.331 2.572", "Si -0.522 0.909 0.966", "O -1.193 2.216 0.205", "O -1.370 -0.505 1.042", "N 1.209 0.788 0.905", "Si 2.161 1.222 -0.480", "Si 2.033 0.248 2.341", "O 0.539 -2.226 -1.255", "O -0.444 0.178 -1.342", "O -2.128 -3.091 -1.195", "O -2.866 -0.505 -2.040", "H -0.483 2.211 2.830", "H -1.223 2.081 -0.755", "H -1.390 -1.019 0.223", "H 2.529 0.083 -1.355", "H 3.441 1.793 0.026", "H 1.503 2.272 -1.292", "H 2.229 1.324 3.347", "H 1.305 -0.871 2.986", "H 3.378 -0.240 1.938", "H 1.020 -2.281 -0.416", "H -0.093 0.718 -2.064", "H 0.222 -1.259 -1.312", "H -2.509 -2.233 -1.488", "H -1.161 -2.907 -1.176", "H -1.934 -0.186 -1.783", "H -3.464 -0.049 -1.429"], "intermediate 1": ["O 0.201 0.875 1.476", "Si 0.170 0.394 -0.164", "O 0.006 -1.301 0.391", "O 0.176 2.099 -0.613", "N 1.716 0.062 -0.963", "Si 2.116 -1.568 -1.393", "Si 2.759 1.399 -1.324", "O -2.365 -2.159 1.343", "O -1.256 0.172 -1.074", "O -3.387 1.444 0.270", "O -2.288 0.319 2.646", "H 0.291 1.835 1.565", "H 0.593 -1.509 1.131", "H -0.122 2.259 -1.518", "H 1.019 -2.261 -2.114", "H 2.544 -2.424 -0.254", "H 3.272 -1.523 -2.332", "H 2.330 2.234 -2.478", "H 2.988 2.287 -0.157", "H 4.093 0.846 -1.693", "H -2.198 -2.962 1.859", "H -1.478 -1.900 0.969", "H -1.566 -0.745 -1.084", "H -2.687 1.061 -0.303", "H -3.124 1.132 1.163", "H -1.380 0.532 2.328", "H -2.421 -0.601 2.324"], "saddle 2": ["O 1.213 -0.059 0.297", "Si -0.040 1.040 0.285", "O -0.366 2.062 1.547", "O 0.789 2.151 -0.697", "N -0.818 -0.657 1.838", "Si -2.020 -1.640 1.174", "Si -0.260 -0.683 3.429", "O -1.382 0.658 -0.582", "O 1.553 1.164 -3.160", "O 2.709 -0.982 -1.810", "O -1.030 0.276 -3.267", "H 0.888 -0.802 0.848", "H -0.958 1.665 2.203", "H 0.345 3.003 -0.809", "H -1.646 -2.241 -0.142", "H -2.342 -2.814 2.055", "H -3.344 -0.979 0.948", "H -0.743 0.471 4.261", "H 1.232 -0.591 3.512", "H -0.642 -1.907 4.203", "H 1.329 1.622 -2.315", "H 2.061 0.381 -2.847", "H -1.045 -0.671 -3.471", "H 3.645 -0.874 -1.585", "H 2.215 -0.662 -1.015", "H -0.077 0.542 -3.342", "H -1.266 0.528 -1.557"], "the products' complex": ["O 1.231 0.093 -3.332", "Si 0.880 -0.472 -1.811", "O 1.919 -1.749 -1.716", "O -0.684 -1.050 -1.877", "N -1.528 0.266 0.663", "Si -2.738 1.443 0.289", "Si -1.543 -0.944 1.901", "O 2.053 -0.051 1.669", "O 0.343 3.124 -0.967", "O 1.024 0.592 -0.636", "O 2.207 -2.646 0.867", "H 0.669 0.808 -3.663", "H 2.030 -2.140 -0.814", "H -1.228 -0.774 -1.114", "H -2.569 2.725 1.026", "H -4.061 0.877 0.650", "H -2.708 1.753 -1.163", "H -1.016 -0.468 3.208", "H -0.717 -2.102 1.478", "H -2.947 -1.380 2.105", "H 2.925 0.362 1.743", "H 2.179 -1.737 1.265", "H 1.160 3.606 -1.158", "H 0.626 2.168 -0.859", "H 1.689 0.242 0.771", "H 1.378 -3.061 1.147", "H -0.575 0.513 0.328"], "saddle 3": ["O 1.166 -2.236 -0.902", "Si 1.216 -1.038 0.277", "O 0.415 -1.242 1.754", "O 2.749 -1.651 0.860", "N -0.539 -0.449 -0.425", "Si -0.600 -0.351 -2.194", "Si -1.907 -1.337 0.272", "O 0.471 3.405 -1.386", "O -0.270 1.319 2.839", "O -0.932 1.957 0.325", "O 1.781 0.501 -0.085", "H 1.962 -2.788 -0.913", "H 0.922 -1.742 2.410", "H 3.126 -1.174 1.613", "H 0.701 0.063 -2.754", "H -1.021 -1.643 -2.784", "H -1.620 0.665 -2.560", "H -2.342 -0.739 1.550", "H -3.040 -1.206 -0.688", "H -1.624 -2.780 0.420", "H -0.092 2.878 -0.737", "H -0.555 1.650 1.940", "H -0.014 0.397 2.639", "H -0.712 0.684 -0.061", "H -1.879 2.127 0.212", "H 2.735 0.595 0.046", "H -0.096 4.137 -1.669"], "intermediate 2": ["O 1.156 -2.249 -0.888", "Si 1.258 -1.063 0.291", "O 0.437 -1.243 1.754", "O 2.780 -1.677 0.856", "N -0.538 -0.454 -0.429", "Si -0.584 -0.375 -2.212", "Si -1.915 -1.348 0.276", "O 0.329 3.343 -1.500", "O -0.294 1.343 2.794", "O -0.987 2.093 0.363", "O 1.788 0.479 -0.088", "H 1.935 -2.823 -0.923", "H 0.931 -1.731 2.428", "H 3.171 -1.205 1.604", "H 0.729 0.010 -2.764", "H -1.023 -1.680 -2.752", "H -1.590 0.649 -2.585", "H -2.323 -0.747 1.559", "H -3.048 -1.211 -0.679", "H -1.603 -2.785 0.404", "H -0.210 2.886 -0.766", "H -0.590 1.685 1.892", "H -0.032 0.424 2.593", "H -0.678 0.570 -0.093", "H -1.941 2.230 0.268", "H 2.741 0.598 0.030", "H 0.100 4.281 -1.434"], "saddle 4": ["O 1.116 -2.277 -0.817", "Si 1.416 -1.137 0.342", "O 0.541 -1.211 1.754", "O 2.917 -1.737 0.833", "N -0.730 -0.411 -0.443", "Si -0.750 -0.413 -2.200", "Si -1.999 -1.310 0.378", "O 0.280 3.240 -1.681", "O -0.152 1.412 2.738", "O -0.939 2.267 0.386", "O 1.784 0.405 -0.129", "H 1.837 -2.915 -0.933", "H 0.958 -1.731 2.458", "H 3.371 -1.261 1.544", "H -1.740 0.583 -2.692", "H 0.568 -0.068 -2.770", "H -1.179 -1.749 -2.678", "H -2.297 -0.697 1.688", "H -3.248 -1.265 -0.436", "H -1.636 -2.736 0.525", "H -0.217 2.887 -0.858", "H -0.478 1.777 1.852", "H 0.089 0.492 2.519", "H -0.770 0.594 -0.109", "H -1.884 2.475 0.362", "H 2.733 0.602 -0.125", "H 0.407 4.184 -1.511"]}, "run_times": ["search by a learned potential (OrbMol-v2) plus a model of solvation (27 atoms): 783 s on 32 vCPUs (AMD EPYC).", "convergence of saddles, with the descents to their ends, by B3LYP-D4 in C-PCM water, in PySCF, 4 runs (27 atoms): 691 to 805 s each on 8 vCPUs (AMD EPYC, Intel Xeon).", "relaxation of the lowest candidates by B3LYP-D4 in C-PCM water, in PySCF, 4 runs (27 atoms): 375 to 548 s each on 8 vCPUs (AMD EPYC, Intel Xeon).", "vibrations by B3LYP-D4 in C-PCM water, in PySCF, 9 runs (16 to 27 atoms): 222 to 1,157 s each on 16 vCPUs (AMD EPYC, Intel Xeon).", "search by a learned potential (OrbMol-v2) plus a model of solvation, 2 runs (11 to 16 atoms): 198 to 298 s each on 16 vCPUs (AMD EPYC).", "relaxation of the lowest candidates by B3LYP-D4 in C-PCM water, in PySCF, 5 runs (3 to 16 atoms): 17 to 279 s each on 4 vCPUs (AMD EPYC, Intel Xeon).", "vibrations by B3LYP-D4 in C-PCM water, in PySCF, 4 runs (3 to 11 atoms): 7 to 101 s each on 4 vCPUs (AMD EPYC).", "search by a learned potential (OrbMol-v2) plus a model of solvation, 3 runs (3 to 10 atoms): 10 to 208 s each on 4 vCPUs (AMD EPYC).", "def2-TZVPD single points in PySCF, in four functionals in SMD water, and in ωB97M-V also in C-PCM and a vacuum, 13 runs (3 to 27 atoms): 18 to 1,081 s each on 4 vCPUs (AMD EPYC, Intel Xeon)."]}